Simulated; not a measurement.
{"formula": "Ba5Ta4O15", "space_group": "P-3m1", "property": "the gap and the moments in a hybrid functional", "method": {"name": "a hybrid functional, starting from the crystal as relaxed in r²SCAN", "program": "dft", "settings": {"hybrid": "B3LYP"}, "run_in": "B3LYP", "as_run": ["The DFT code calculated the crystal as relaxed in r²SCAN, with no atom moved, in B3LYP, which has 20% exact exchange at every range, with parameters fitted to molecules."], "in_general": "Bands and any moments are made self-consistent in the hybrid from the ground state's magnetic order, with atoms held and without spin–orbit coupling. The less a crystal screens, the more exact exchange it needs. In our tests against 125 nonmagnetic solids' measured gaps, HSE06 was mostly nearer where PBE0 gave under 5 eV, which averaged 0.5 too wide. PBE0 was nearer above. Beyond 6.5 eV both fell short. The DFT code gives the levels and the moments, and our own scripts find the band edges among them."}, "notes": ["The DFT code calculated the crystal as relaxed in r²SCAN, with no atom moved, in B3LYP, which has 20% exact exchange at every range, with parameters fitted to molecules."], "values": {"band_gap_by_B3LYP_in_eV": 4.9}, "structure": {"cell": {"a": 5.8, "c": 11.85}, "sites": [["Ba", "1a", 0, 0, 0], ["Ba", "2d", "1/3", "2/3", 0.2114], ["Ba", "2d", "1/3", "2/3", 0.5681], ["Ta", "2c", 0, 0, 0.3137], ["Ta", "2d", "1/3", "2/3", 0.8962], ["O", "3e", 0.5, 0, 0], ["O", "6i", 0.1633, 0.8367, 0.3859], ["O", "6i", 0.1689, 0.8311, 0.8093]], "relaxed_in": "r²SCAN", "starting_structure": "a measured one from the Crystallography Open Database"}, "notes_on_the_results": {"notes": ["Band gap (B3LYP): 4.90 eV, indirect, from A to Γ. At their nearest, the two edges' k-points lie 0.27 Å⁻¹ apart. The least direct gap is 4.92 eV, at A. r²SCAN's own gap is 3.62 eV, and its least direct gap is 3.65 eV."]}, "run_times": {"this_calculation": ["B3LYP single point with band energies (24 atoms, 36 k-points, bands at 3 k-points): 31 s on 16 vCPUs (AMD EPYC)."]}}